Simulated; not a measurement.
{"formula": "Sr2Ca3Zn2", "space_group": "C2/m", "property": "electric field gradients and quadrupole couplings", "method": {"name": "r²SCAN", "program": "dft", "known_error": "These runs use the DFT code's usual PAW data, as the ground state did."}, "notes": ["The gradients are for atoms at rest. Vzz is the tensor's principal value of largest size. A coupling is the size of eQVzz/h, for the isotope's tabulated quadrupole moment Q (Stone, IAEA, INDC(NDS)-0833, 2021). A site's number counts its element's sites in the structure's order.", "The gradients are those of the magnetic state, whose order, uneven filling of the orbitals or slight distortion can give a site a gradient or an asymmetry that the structure's symmetry forbids. Where it makes a site's atoms differ, the largest is given. An NQR line leaves out the hyperfine field of that order, which would split it.", "The remaining notes are on the crystal's structure and ground state.", "r²SCAN can give a metal moments that are too large, or that the real one lacks, and can choose the wrong order."], "caution": "Some of these results are doubtful; see the notes after them.", "structure": {"cell": {"a": 13.312, "b": 4.32, "c": 9.837, "beta": 115.29}, "sites": [["Sr", "4i", 0.3416, 0, 0.1963], ["Ca", "2a", 0, 0, 0], ["Ca", "4i", 0.1255, 0, 0.4338], ["Zn", "4i", 0.3381, 0, 0.7751]], "relaxed_in": "r²SCAN", "starting_structure": "a calculated one from the Alexandria database"}, "values": {"sites": {"Sr": {"Vzz_1e21_V_per_m2": 2.77, "asymmetry": 0.64, "isotope": "87Sr", "quadrupole_coupling_size_MHz": 20.4, "highest_NQR_line_MHz": 3.29}, "Ca1": {"Vzz_1e21_V_per_m2": 1.49, "asymmetry": 0.83, "isotope": "43Ca", "quadrupole_coupling_size_MHz": 1.47, "highest_NQR_line_MHz": 0.292}, "Ca2": {"Vzz_1e21_V_per_m2": 1.22, "asymmetry": 0.83, "isotope": "43Ca", "quadrupole_coupling_size_MHz": 1.21, "highest_NQR_line_MHz": 0.239}, "Zn": {"Vzz_1e21_V_per_m2": -1.96, "asymmetry": 0.34, "Vzz_axis": "along c", "isotope": "67Zn", "quadrupole_coupling_size_MHz": 5.78, "highest_NQR_line_MHz": 1.7}}}, "ground_state": {"method": "r²SCAN", "program": "dft", "energy_above_hull_meV_per_atom": null, "magnetic_order": "ferromagnetic", "kind_of_order_is_decided_in_this_method": false}, "notes_on_the_results": {"notes": ["At Sr, Ca1 and Ca2, a coarser mesh of k-points may change the gradient by up to a quarter, or by 0.04 × 10²¹ V/m² where it is small.", "Where the asymmetry is near 1, Vzz's sign and axis say little.", "The remaining notes are on the crystal's structure and ground state.", "We don't give the energy above the hull, which is in doubt."]}, "run_times": {"this_property": ["r²SCAN single point with electric field gradients (7 atoms, 1,701 k-points, spin-polarised): 4.3 min on 16 vCPUs (Intel Xeon).", "r²SCAN single point with electric field gradients on a coarser k-mesh as a check (7 atoms, 735 k-points, spin-polarised): 1.9 min on 16 vCPUs (Intel Xeon).", "Together these used 99 vCPU-minutes."]}}